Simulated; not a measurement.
{"formula": "AmOCl", "space_group": "P4/nmm", "property": "electric field gradients and quadrupole couplings", "method": {"name": "r²SCAN", "program": "dft", "known_error": "In our tests on 74 crystals, none a known magnet or with a U, 83 quadrupole couplings lay typically 10% from the measured ones, but small ones can be far off, and in four salts with nearly degenerate d orbitals Fe's Mössbauer splittings were mostly 1.6 to 3 times too large."}, "notes": ["The gradients are for atoms at rest. Vzz is the tensor's principal value of largest size. A coupling is the size of eQVzz/h, for the isotope's tabulated quadrupole moment Q (Stone, IAEA, INDC(NDS)-0833, 2021).", "Spin–orbit coupling is left out, which can move the gradients at and beside Am. In our tests it moved some heavy elements' by next to nothing, and Bi's in Bi₂Se₃ by over half.", "The gradients are those of the magnetic state, whose order, uneven filling of the orbitals or slight distortion can give a site a gradient or an asymmetry that the structure's symmetry forbids. Where it makes a site's atoms differ, the largest is given. An NQR line leaves out the hyperfine field of that order, which would split it.", "The remaining notes are on the crystal's structure and ground state.", "Nearly all the compounds of Am from which the hull is built are copies of like elements' compounds, so a missing competing phase is likelier than usual.", "A partly filled 5f shell has several states in r²SCAN, and a calculation can end in one that is up to 0.1 eV per atom above the lowest, with another gap and another ranking of the magnetic orders. In our tests against measurement, r²SCAN bound trivalent americium too weakly, by about 0.8 eV for each Am atom, and tetravalent by 0.4. So it can make americium divalent where it really isn't.", "The ground state's moments on americium are the spins alone, without the orbital moments that spin–orbit coupling brings. In trivalent americium, the usual kind, the orbital moment cancels the spin, so americium may really have no moment.", "r²SCAN can give a metal moments that are too large, or that the real one lacks, and can choose the wrong order."], "caution": "Some of these results are doubtful; see the notes after them.", "values": {"sites": {"Am": {"Vzz_1e21_V_per_m2": null}, "O": {"Vzz_1e21_V_per_m2": -1.31, "asymmetry": 0.0, "isotope": "17O", "quadrupole_coupling_size_MHz": 0.813, "highest_NQR_line_MHz": 0.244}, "Cl": {"Vzz_1e21_V_per_m2": -1.03, "asymmetry": 0.0, "Vzz_axis": "along c (towards a neighbouring Am)", "isotope": "35Cl", "quadrupole_coupling_size_MHz": 2.03, "highest_NQR_line_MHz": 1.01}}}, "structure": {"origin_choice": 2, "cell": {"a": 3.973, "c": 6.937}, "sites": [["Am", "2c", 0.25, 0.25, 0.1755], ["O", "2a", 0.75, 0.25, 0], ["Cl", "2c", 0.25, 0.25, 0.6311]], "relaxed_in": "r²SCAN", "starting_structure": "a measured one from the Crystallography Open Database"}, "ground_state": {"method": "r²SCAN", "program": "dft", "energy_above_hull_meV_per_atom": 0, "magnetic_order": "ferromagnetic", "kind_of_order_is_decided_in_this_method": false}, "notes_on_the_results": {"notes": ["In 10²¹ V/m², Vzz comes out as +18.0 (asymmetry 0.00) at Am. That isn't given as a value, since the f shell may be partly filled, and this calculation can't be relied on for which of its orbitals are filled.", "By Löwdin's projections, Cl's p orbital along the axis of Vzz holds 1.80 electrons, and the two across it 1.79 each on average. These counts move charge from anions to cations, so they compare only between sites with like neighbours, and to about 0.03 electron. In our tests an imbalance of under 0.2 electron followed the gradient poorly.", "At O, a coarser mesh of k-points may change the gradient by up to a quarter, or by 0.04 × 10²¹ V/m² where it is small.", "The remaining notes are on the crystal's structure and ground state.", "The magnetic order is undecided, since the lowest states are too close to rank with confidence.", "r²SCAN puts the filled 5f levels of americium too high and the empty ones too low, which can close a gap, and then makes its magnetic order unreliable. Such salts are usually insulators, so the real crystal may well have a gap.", "Spin–orbit coupling takes the ground state's density of states at the Fermi level from 0.33 to 1.28 per eV per atom. So large a change may come from a sharp peak, and is then unreliable."]}, "run_times": {"this_property": ["r²SCAN single point with electric field gradients, 2 runs (6 atoms, spin-polarised): 37 s (1,690 k-points) and 66 s (3,600 k-points) on 16 vCPUs (AMD EPYC).", "r²SCAN single point (6 atoms, 784 k-points, spin-polarised): 63 s on 4 vCPUs (AMD EPYC).", "Together these used 32 vCPU-minutes."]}}